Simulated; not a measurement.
{"formula": "Ni2CoO4", "space_group": "Fd-3m", "property": "magnetic moments under pressure", "method": {"name": "r²SCAN+U (U = 2.4 eV on Ni and 2.3 eV on Co), from cells of slightly less and more volume with the shape and atoms relaxed, at 0 K", "program": "dft", "known_error": "In our tests of r²SCAN on three strongly magnetic metals, the net moment's fall with pressure was within 12% of the measured one in two of them, but three times too small in YFe₂, and in 29 crystals whose d ln m/d ln V was 1 or more, another meta-GGA found no magnetic order in half, and typically differed by a factor of two in the rest."}, "notes": ["The remaining notes are on the crystal's structure and ground state.", "r²SCAN+U can choose the wrong magnetic order, or give one to a crystal that really has none."], "caution": "Some of these results are doubtful; see the notes after them.", "structure": {"origin_choice": 2, "cell": {"a": 8.191}, "sites": [["Ni", "16c", 0, 0, 0], ["Co", "8b", 0.375, 0.375, 0.375], ["O", "32e", 0.242, 0.242, 0.242]], "relaxed_in": "r²SCAN+U (U = 2.4 eV on Ni and 2.3 eV on Co)", "starting_structure": "a calculated one from the Materials Project"}, "values": {"log_moment_slope_with_log_volume": 0.23, "hydrostatic_bulk_modulus_GPa": 192}, "ground_state": {"method": "r²SCAN+U", "program": "dft", "energy_above_hull_meV_per_atom": 22, "magnetic_order": "ferrimagnetic"}, "notes_on_the_results": {"notes": ["With 2% less and more volume (steps of 0.02 in ln V), and the shape and atoms relaxed, in the same magnetic order, the pressure changes by +4.03 and −3.66 GPa, which is a bulk modulus of 192 GPa.", "The integral of the spin density's size, which is 0.95 μB per atom, changes by −0.45% when squeezed and by +0.46% when stretched, so d ln m/d ln V is 0.23. The net moment doesn't change.", "Its elastic constants didn't settle whether the structure is mechanically stable, and these results are for it with its symmetry kept.", "The remaining notes are on the crystal's structure and ground state.", "The Ni and Co ions lie on a symmetry axis and, by a rough count from the net moment, may have their d level partly filled, and no run started from a Jahn–Teller distortion that alternates from ion to ion. So r²SCAN+U could have missed a gap that needs such a distortion, or an order of the orbitals or charges.", "The crystal comes out as a metal with its U, which suits insulators: a U favours moments, and an order of charges or orbitals that would open a gap can be missed."]}, "run_times": {"this_property": ["r²SCAN+U relaxation in a fixed cell, 3 runs (14 atoms, 9×9×9 k-mesh, spin-polarised): from 15 s (3 steps) to 21 s (4 steps) on 16 vCPUs (AMD EPYC), summing to 56 s."]}}